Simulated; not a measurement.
{"formula": "FeNi3", "space_group": "C2/m", "property": "plasma frequency and Fermi velocity", "method": {"name": "r²SCAN", "program": "The DFT code and BoltzTraP2 26.3.1", "known_error": "In our tests on 28 metals, its plasma frequencies missed the measured ones by 13% in the median and were mostly too high, most of all in the magnets Fe and FeSn, at 1.7 and 2.6 times the measured."}, "notes": ["BoltzTraP2 interpolated the bands from 3988 irreducible k-points. The sums over the Fermi surface are at 300 K, without spin–orbit coupling. The plasma frequency is Drude's, unscreened. All electrons are taken to have one mean free path λ, which isn't calculated. Correlations that make electrons heavier are left out.", "These are the figures of the magnetic order that is given, and can change much with that order.", "The remaining notes are on the crystal's structure and ground state.", "r²SCAN puts the magnetic metals Cr, Fe and Co too low in energy beside many of their compounds, so one that has been made can seem unstable, most of all where that element is among its competing phases.", "r²SCAN can give a metal moments that are too large, or that the real one lacks, and can choose the wrong order."], "structure": {"cell": {"a": 8.225, "b": 2.484, "c": 4.32, "beta": 99.79}, "sites": [["Fe", "2a", 0, 0, 0], ["Ni", "2d", 0, 0.5, 0.5], ["Ni", "4i", 0.2495, 0, 0.7445]], "relaxed_in": "r²SCAN", "starting_structure": "a calculated one from the Alexandria database"}, "values": {"plasma_frequency_eV": 6.58, "rms_fermi_velocity_1e5_m_per_s": 4.31, "resistivity_times_mean_free_path_1e-16_ohm_m2": 6.71, "lowest_plasma_frequency_eV": 6.02, "highest_plasma_frequency_eV": 7.32, "resistivity_times_mean_free_path_along_best_axis_1e-16_ohm_m2": 4.69, "resistivity_times_mean_free_path_along_worst_axis_1e-16_ohm_m2": 9.54, "spin_polarisation_of_current_percent": 55}, "ground_state": {"method": "r²SCAN", "program": "dft", "energy_above_hull_meV_per_atom": 83, "magnetic_order": "ferromagnetic"}, "notes_on_the_results": {"notes": ["The plasma frequency is 7.32 eV along b, 6.33 at 2° from c and 6.02 at 2° from the normal to the bc plane, with a root mean square of 6.58.", "The resistivity times λ is 4.69 × 10⁻¹⁶ Ω m² along b, 7.74 at 9° from c and 9.54 at 9° from the normal to the bc plane, with a harmonic mean of 6.71.", "The mean plasma frequency is 5.79 eV for the majority spin and 3.13 eV for the minority spin, which add in squares. In these sums the two spins have 0.14 and 0.83 states per eV and atom, with root-mean-square velocities of 9.97 and 2.22 × 10⁵ m/s. With one relaxation time, the current's spin polarisation is 55%, in favour of the majority spin.", "The remaining notes are on the crystal's structure and ground state.", "The crystal lies 83 meV per atom above another structure of this formula, a measured one (COD 9013941) in space group Pm-3m."]}, "run_times": {"this_property": ["r²SCAN single point with band energies, 10 runs (4 atoms, 5,184 k-points, spin-polarised): from 26 s (bands at 676 k-points) to 39 s (bands at 797 k-points) on 16 vCPUs (AMD EPYC), summing to 5.3 min.", "BoltzTraP2, band interpolation and Boltzmann transport, 2 runs (4 atoms, 11 bands): 22 s (482 irreducible k-points) and 26 s (1,352 irreducible k-points) on 4 vCPUs (AMD EPYC).", "BoltzTraP2, band interpolation and Boltzmann transport (4 atoms, 11 bands, 3,988 irreducible k-points): 2.4 min on 32 vCPUs (AMD EPYC).", "Together these used 2.8 vCPU-hours."]}}